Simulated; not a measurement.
{"formula": "Co2GaGe", "space_group": "Fm-3m", "property": "magnetic ground state among collinear orders", "method": {"name": "r²SCAN", "program": "dft", "known_error": "On metals of V to Ni other than oxides and halides in our tests, it told rightly whether a magnet has a net moment or is an antiferromagnet in 82 of 96, made strong magnets' net moments 14% too large on average, and gave moments to 13 of 22 that have no magnetic order. Its competing phases and elements may have used any of our builds. Put on one zero, their energies agreed within 0.13 meV per atom in nine of ten, but about one magnetic run in fifty ended in another state."}, "notes": ["The moments are spins alone, and a site's is that within a sphere whose radius is about 0.4 of its atom's shortest bond.", "The polarisation is averaged over about 0.1 eV.", "Moments that are too large can reverse the polarisation's sign, as they do in iron.", "r²SCAN puts the magnetic metals Cr, Fe and Co too low in energy beside many of their compounds, so one that has been made can seem unstable, most of all where that element is among its competing phases.", "In our tests r²SCAN made most magnetic metals' net moments too large, a few by over half. A weak moment can be several times too large, and even a large one may not be real."], "caution": "Some of these results are doubtful; see the notes after them.", "structure": {"cell": {"a": 5.734}, "sites": [["Co", "8c", 0.25, 0.25, 0.25], ["Ga", "4a", 0, 0, 0], ["Ge", "4b", 0.5, 0.5, 0.5]], "relaxed_in": "r²SCAN", "starting_structure": "a calculated one from the Alexandria database"}, "values": {"magnetic_order": "ferromagnetic", "kind_of_order_is_decided_in_this_method": true, "net_moment_μB_per_formula_unit": 1.45, "magnetisation_T": 0.36, "site_moments_μB": {"Co": 0.83}, "spin_polarisation_at_fermi_level_percent": 27, "list_of_orders": [{"order": "parallel spins", "energy_meV_per_magnetic_atom": 0}, {"order": "spins opposed in 1/6 of the Co–Co pairs at 2.87 Å", "energy_meV_per_magnetic_atom": 35}, {"order": "spins opposed in 1/3 of the Co–Co pairs at 2.87 Å", "energy_meV_per_magnetic_atom": 58}, {"order": "spins opposed in half of the Co–Co pairs at 2.87 Å", "energy_meV_per_magnetic_atom": 126}]}, "ground_state": {"method": "r²SCAN", "program": "dft", "energy_above_hull_meV_per_atom": 87}, "notes_on_the_results": {"notes": ["By their coarse meshes of k-points, the list's energies can be several meV off.", "This is the lowest state found from eight collinear starts. The list's distances and energies, per Co, are from rougher runs with fewer k-points, on the structure relaxed from parallel spins. With the two compared states relaxed and with the full k-points, the best other state of short period (spins opposed in 1/3 of the pairs at 2.87 Å) lies 50 meV per Co higher. An order that turns over less often, as with two layers up and two down, or unevenly, as with one spin in four, lies closer to parallel spins, at +35 meV per Co in the rougher runs, but isn't counted as the best other state. The list leaves out further states, from +134 up."]}}